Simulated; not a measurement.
{"material": "Co₂Si on BeTe(001)", "family": "semiconductors under one contact", "design": {"semiconductor": "BeTe", "face": "(001)", "contact": "Co2Si"}, "name": "Co₂Si on BeTe(001)", "semiconductor": "BeTe", "semiconductor_face": "(001)", "contact": "Co2Si", "contact_structure": "Co₂Si type", "contact_space_group": "Pnma", "spin": "parallel moments", "terminating_element": null, "segregated_element": null, "method": "Periodic cells of alternating semiconductor and contact, each with two interfaces and its own orientation of the contact, which takes the strain. The learned potential PET-MAD chose each cell's endings and arrangement. Our DFT code then relaxed all but the semiconductor's middle in r²SCAN (PAW, 480 eV). A barrier joins r²SCAN's Fermi level to the bulk's HSE06 band edges through the electrostatic potential in that middle, with spin–orbit coupling in the valence edge. It and the interface energy are means of the cell's two interfaces. The interface energy is against the bulk semiconductor and the strained contact, whose strain energy is the learned potential's, at the chemical potentials given, which are in the middle of any range that is left free, and against the pure element for any added atoms. That with no reservoir has each cell at the potentials that favour it least, of those that the two crystals allow. A relaxation has settled once its forces are under 0.12 eV/Å and the next step promises under 0.03 eV, or once they are under 0.35 eV/Å and two steps have gained under 0.03 eV.", "check_against_measurements": {"summary": "The calculated electron barriers were compared with 84 published values, for cleanly laid metals and a few silicides on 16 semiconductors, and their difference between two semiconductors under one contact was 0.42 eV off (root mean square), or 0.38 eV without two partly finished cases. Diamond, SiC, GaN and ZnO were then set aside, as their barriers had been 0.6 to 1.2 eV off in separate checks of changing the contact, and on the other eleven it was 0.30 eV off, against 0.58 eV for predicting none, with barriers that were 0.16 eV too low on average, and nearly 0.4 eV on ZnS, ZnTe and CdTe. The difference between two contacts on one III–V crystal was worse than predicting none, and so was that between two nitrides or other such compounds on Si or Ge. On Ge, counting a later comparison, six of the seven contacts that were calculated under 0.35 eV measure 0.49 to 0.60. The ordered alloys, InAs, GaSb, AlSb, AlP, BP, BAs, BeTe, CdSe, the polar faces of CdS, compound contacts on any of these but Si and Ge, hole barriers, interface energies and the effect of changing the face are unchecked.", "properties": {"electron barrier": {"bar": "missed, with an error in a change of 0.42 eV, against a bar of 0.40 and 1.50 for predicting no change, once two partly finished cases are counted", "least_change_taken_as_resolved": "0.45 eV"}}, "failed": {"a barrier's change between two contacts on one III–V crystal": "an error in a change of 0.22 eV, against a bar of 0.40 and 0.17 for predicting no change", "a barrier's change between two nitrides or other such compounds on Si or Ge": "an error in a change of 0.36 eV, against a bar of 0.40 and 0.26 for predicting no change"}}, "notes": ["every interface is clean and at 0 K; the search lets the outer 3 to 4 Å of each crystal mix, which for a reactive metal can take up most or all of the contact, as that may be only 11 Å thick", "the search is short and can miss the lowest arrangement, and the barriers have no image lowering or band bending", "the k-mesh is shifted to leave out the zone's centre, so states at a band's very edge aren't sampled; a negative barrier means that the Fermi level lies in the band, and its size is rough", "VASP supplied the band edges' small steps from the k-mesh to the true extrema, and the spin–orbit shift", "the learned potential has no spin; in r²SCAN the moments were set parallel and no other order was tried, though the real crystal may be antiferromagnetic or nonmagnetic"], "caution": "Some of these results are doubtful; see the notes after them.", "electron_barrier_eV": 2.16, "hole_barrier_eV": 0.25, "hse06_band_gap_eV": 2.41, "interface_energy_J_per_m2": 1.8, "interface_energy_with_no_reservoir_J_per_m2": 2.04, "values_are": "means over the cells", "cells_without_a_result": 0, "barrier_standard_error_eV": 0.26, "barrier_standard_error_is": "from the difference between a cell's two interfaces", "chemical_potentials_against_the_elements_eV": {"Be": -0.47, "Te": -0.47, "Co": -0.25, "Si": -0.5}, "cells": [{"contact_face": "(011)", "contact_strains_percent": [1.2, -3.5], "area_angstrom2": 112.1, "formula": "Be55Co83Si48Te56", "electron_barrier_eV": 2.06, "hole_barrier_eV": 0.35, "interface_energy_J_per_m2": 1.99, "rough_electron_barriers_at_the_semiconductors_upper_and_lower_faces_from_the_field_in_its_middle_eV": [1.49, 2.62], "k_mesh": [4, 2, 1], "largest_force_eV_per_angstrom": 0.457, "relaxation_settled": false, "thickest_mixed_layer_angstrom": 0.0, "contact_atoms": 131, "contact_atoms_over_3.6_angstrom_from_the_semiconductors": 90, "structure_from_the_learned_potential": {"lattice_angstrom": [[4.002, 8.005, 0.0], [-12.007, 4.002, 0.0], [-4.136, 4.416, 35.453]], "species": ["Co", "Co", "Co", "Co", "Co", "Co", "Co", "Co", "Co", "Co", "Co", "Co", "Co", "Co", "Co", "Co", "Co", "Co", "Co", "Co", "Co", "Co", "Si", "Co", "Si", "Co", "Si", "Si", "Si", "Si", "Si", "Si", "Si", "Co", "Si", "Co", "Si", "Co", "Si", "Co", "Co", "Be", "Be", "Be", "Te", "Te", "Te", "Te", "Te", "Te", "Te", "Be", "Be", "Be", "Be", "Be", "Te", "Te", "Te", "Te", "Te", "Te", "Te", "Be", "Be", "Be", "Be", "Be", "Be", "Be", "Te", "Te", "Te", "Te", "Te", "Te", "Te", "Be", "Be", "Be", "Be", "Be", "Be", "Be", "Te", "Te", "Te", "Te", "Te", "Te", "Te", "Be", "Be", "Be", "Be", "Be", "Be", "Be", "Te", "Te", "Te", "Te", "Te", "Te", "Te", "Be", "Be", "Be", "Be", "Be", "Be", "Be", "Te", "Te", "Te", "Te", "Te", "Te", "Te", "Be", "Be", "Be", "Be", "Be", "Be", "Be", "Te", "Te", "Te", "Te", "Te", "Te", "Te", "Be", "Be", "Be", "Be", "Be", "Be", "Be", "Te", "Te", "Te", "Te", "Te", "Te", "Te", "Be", "Be", "Be", "Be", "Be", "Co", "Co", "Co", "Co", "Co", "Co", "Si", "Si", "Si", "Si", "Si", "Si", "Si", "Si", "Co", "Co", "Si", "Si", "Co", "Si", "Si", "Co", "Co", "Co", "Co", "Co", "Co", "Co", "Co", "Co", "Co", "Co", "Co", "Co", "Co", "Co", "Co", "Co", "Co", "Co", "Co", "Co", "Si", "Si", "Si", "Si", "Si", "Si", "Si", "Si", "Si", "Si", "Si", "Si", "Co", "Co", "Co", "Co", "Co", "Co", "Co", "Co", "Co", "Co", "Co", "Co", "Co", "Co", "Co", "Co", "Co", "Co", "Co", "Co", "Co", "Co", "Co", "Co", "Si", "Si", "Si", "Si", "Si", "Si", "Si", "Si", "Si", "Si", "Si", "Si"], "cartesian_positions_angstrom": [[-7.412, 7.009, -16.855], [-4.52, 9.616, -16.837], [1.914, 6.981, -16.772], [-4.756, 3.021, -16.78], [-11.165, 5.605, -16.734], [-1.842, 5.582, -16.721], [-0.594, 7.57, -15.962], [-9.894, 7.574, -15.902], [-7.23, 3.558, -15.901], [-7.703, 11.286, -15.842], [-5.063, 7.267, -15.867], [-2.371, 3.256, -15.769], [-2.21, 9.413, -15.712], [-1.307, 1.061, -15.624], [-8.85, 5.4, -15.639], [0.438, 5.409, -15.553], [-6.64, 9.11, -15.578], [-4.004, 5.047, -15.537], [-2.81, 7.142, -14.794], [-6.444, 5.526, -14.784], [-5.366, 11.079, -14.742], [-3.808, 1.479, -14.692], [-7.736, 7.388, -14.694], [-0.012, 3.045, -14.631], [-4.303, 9.033, -14.684], [-9.073, 9.51, -14.606], [1.521, 7.368, -14.566], [-5.223, 3.345, -14.528], [-10.87, 5.024, -14.505], [-1.779, 5.102, -14.46], [-4.621, 6.258, -13.759], [-7.156, 10.396, -13.74], [-1.848, 2.076, -13.716], [-0.493, 6.928, -13.687], [-8.179, 4.638, -13.611], [-9.566, 6.833, -13.611], [-1.729, 8.76, -13.59], [-7.153, 2.565, -13.597], [1.097, 4.688, -13.514], [-3.285, 3.713, -13.225], [3.309, 8.085, -13.22], [0.622, 8.376, -12.585], [-8.708, 8.409, -12.494], [-0.936, 3.831, -12.464], [0.057, 5.838, -11.447], [-3.916, 5.798, -11.431], [-8.31, 6.13, -11.372], [-7.994, 10.295, -11.293], [-3.816, 9.975, -11.279], [-0.212, 1.866, -11.18], [-3.875, 2.145, -11.108], [-5.967, 5.961, -10.057], [-5.87, 10.089, -9.977], [-10.141, 5.964, -9.756], [-5.975, 2.03, -9.757], [-2.014, 1.965, -9.53], [-5.999, 8.002, -8.638], [1.953, 4.02, -8.546], [-1.93, 7.971, -8.544], [-6.011, 4.09, -8.477], [-1.976, 4.104, -8.468], [-10.012, 3.959, -8.426], [1.972, 7.868, -8.435], [-3.921, 8.019, -7.173], [-8.059, 7.975, -7.164], [-3.929, 4.033, -7.068], [-0.005, 3.991, -7.077], [-0.008, 8.014, -7.058], [3.919, 7.987, -7.042], [-7.997, 4.021, -7.042], [0.005, 1.99, -5.635], [-0.0, 5.996, -5.626], [-7.999, 6.019, -5.656], [-8.001, 9.96, -5.663], [-4.01, 2.025, -5.64], [-4.003, 6.045, -5.664], [-4.003, 9.998, -5.673], [-6.004, 10.006, -4.245], [-10.006, 6.004, -4.245], [-6.004, 2.001, -4.245], [-6.004, 6.004, -4.245], [2.001, 6.004, -4.245], [-2.001, 2.001, -4.245], [-2.001, 6.004, -4.245], [-10.006, 4.002, -2.83], [-10.006, 8.005, -2.83], [-6.004, 4.002, -2.83], [-6.004, 8.005, -2.83], [2.001, 8.005, -2.83], [-2.001, 4.002, -2.83], [-2.001, 8.005, -2.83], [-4.002, 8.005, -1.415], [-8.005, 4.002, -1.415], [0.0, 8.005, -1.415], [-4.002, 4.002, -1.415], [-8.005, 8.005, -1.415], [4.002, 8.005, -1.415], [0.0, 4.002, -1.415], [-4.002, 10.006, 0.0], [-8.005, 6.004, 0.0], [-4.002, 2.001, 0.0], [-4.002, 6.004, 0.0], [-8.005, 10.006, 0.0], [0.0, 2.001, 0.0], [0.0, 6.004, 0.0], [-2.001, 6.004, 1.415], [-2.001, 10.006, 1.415], [2.001, 6.004, 1.415], [-2.001, 2.001, 1.415], [-6.004, 6.004, 1.415], [-6.004, 10.006, 1.415], [-10.006, 6.004, 1.415], [-2.001, 8.005, 2.83], [-6.004, 4.002, 2.83], [2.001, 8.005, 2.83], [-2.001, 4.002, 2.83], [-6.004, 8.005, 2.83], [-10.006, 4.002, 2.83], [-10.006, 8.005, 2.83], [0.0, 4.002, 4.245], [0.0, 8.005, 4.245], [-8.005, 8.005, 4.245], [4.002, 8.005, 4.245], [-4.002, 4.002, 4.245], [-4.002, 8.005, 4.245], [-8.005, 4.002, 4.245], [-0.002, 5.98, 5.714], [-4.003, 1.97, 5.622], [-7.969, 10.016, 5.71], [0.002, 1.986, 5.67], [-3.919, 6.02, 5.617], [-4.06, 10.019, 5.671], [-8.085, 6.02, 5.687], [-5.97, 5.992, 6.887], [-6.032, 2.066, 6.982], [2.025, 5.956, 7.07], [-2.002, 1.9, 7.048], [-1.989, 5.954, 7.186], [-5.995, 10.113, 7.23], [-10.115, 5.961, 7.237], [-5.843, 4.08, 8.216], [-5.895, 7.938, 8.413], [-1.99, 8.114, 8.442], [-2.131, 3.824, 8.485], [2.066, 7.909, 8.52], [-9.986, 8.033, 8.609], [-10.105, 4.018, 8.806], [0.115, 8.458, 9.905], [-4.036, 8.575, 9.962], [-7.981, 7.285, 10.004], [-0.561, 3.107, 10.089], [-6.547, 5.169, 10.154], [-8.174, 11.539, 10.645], [-5.848, 7.433, 10.897], [-8.591, 4.614, 10.918], [-2.869, 3.367, 10.924], [-1.93, 8.47, 10.964], [0.9, 4.509, 11.005], [-7.32, 2.583, 11.016], [-0.554, 6.443, 11.051], [-7.21, 9.396, 11.032], [-9.925, 6.508, 11.114], [-4.426, 5.098, 11.125], [-1.821, 1.182, 11.122], [2.196, 6.23, 11.844], [-4.717, 2.241, 11.91], [0.124, 1.916, 11.93], [-5.178, 9.713, 12.02], [-10.461, 3.96, 12.057], [-3.804, 7.813, 12.073], [-2.5, 5.786, 12.081], [-7.364, 6.186, 12.085], [-1.044, 4.001, 12.108], [0.412, 8.262, 12.097], [-8.785, 8.166, 12.127], [-6.239, 4.184, 12.15], [-2.733, 9.848, 13.059], [-4.987, 6.189, 13.054], [-7.589, 10.234, 13.045], [0.03, 5.887, 13.089], [-2.273, 2.241, 13.094], [-9.392, 5.856, 13.151], [2.792, 8.057, 13.146], [-3.91, 4.008, 13.22], [-8.399, 3.677, 13.278], [-6.55, 8.026, 13.279], [-1.693, 7.704, 13.319], [1.03, 3.72, 13.334], [2.276, 5.698, 14.127], [-4.432, 1.682, 14.158], [-4.164, 8.259, 14.252], [-7.087, 5.635, 14.241], [-10.838, 4.252, 14.26], [-1.506, 4.314, 14.251], [0.668, 7.681, 14.281], [-6.011, 3.614, 14.322], [-8.677, 7.667, 14.325], [-2.994, 6.054, 14.315], [-5.626, 10.032, 14.295], [-0.278, 2.053, 14.262], [-2.198, 8.738, 15.305], [-8.872, 4.706, 15.306], [0.486, 4.754, 15.285], [-5.849, 7.161, 15.311], [3.476, 7.166, 15.274], [-3.183, 3.163, 15.282], [-1.006, 6.519, 15.389], [-3.686, 10.501, 15.396], [-10.346, 6.498, 15.399], [-4.772, 5.14, 15.402], [-7.414, 9.16, 15.407], [-2.076, 1.15, 15.366], [-5.267, 2.796, 16.331], [-7.928, 6.805, 16.331], [1.41, 6.805, 16.281], [-3.468, 7.079, 16.356], [-6.121, 11.073, 16.36], [-0.788, 3.092, 16.31], [-0.244, 8.618, 16.519], [-6.925, 4.597, 16.562], [-9.58, 8.61, 16.505], [-2.459, 4.897, 16.558], [-5.112, 8.882, 16.591], [0.212, 0.887, 16.532], [-2.958, 2.552, 17.454], [-5.624, 6.559, 17.508], [-8.29, 10.531, 17.459], [-2.708, 9.174, 17.483], [-9.38, 5.207, 17.451], [-0.037, 5.19, 17.452], [2.121, 8.538, 17.541], [-4.558, 4.544, 17.587], [-7.2, 8.528, 17.599], [-1.517, 6.948, 17.573], [-8.177, 2.916, 17.585], [1.162, 2.969, 17.565], [-4.732, 1.638, 18.571], [-7.421, 5.65, 18.56], [1.933, 5.627, 18.504], [-4.372, 8.048, 18.638], [-11.031, 4.037, 18.507], [-1.701, 4.059, 18.549]]}, "structure_relaxed_in_r2scan": {"lattice_angstrom": [[4.002, 8.005, 0.0], [-12.007, 4.002, 0.0], [-4.093, 4.477, 35.525]], "species": ["Co", "Co", "Co", "Co", "Co", "Co", "Co", "Co", "Co", "Co", "Co", "Co", "Co", "Co", "Co", "Co", "Co", "Co", "Co", "Co", "Co", "Co", "Si", "Co", "Si", "Co", "Si", "Si", "Si", "Si", "Si", "Si", "Si", "Co", "Si", "Co", "Si", "Co", "Si", "Co", "Co", "Be", "Be", "Be", "Te", "Te", "Te", "Te", "Te", "Te", "Te", "Be", "Be", "Be", "Be", "Be", "Te", "Te", "Te", "Te", "Te", "Te", "Te", "Be", "Be", "Be", "Be", "Be", "Be", "Be", "Te", "Te", "Te", "Te", "Te", "Te", "Te", "Be", "Be", "Be", "Be", "Be", "Be", "Be", "Te", "Te", "Te", "Te", "Te", "Te", "Te", "Be", "Be", "Be", "Be", "Be", "Be", "Be", "Te", "Te", "Te", "Te", "Te", "Te", "Te", "Be", "Be", "Be", "Be", "Be", "Be", "Be", "Te", "Te", "Te", "Te", "Te", "Te", "Te", "Be", "Be", "Be", "Be", "Be", "Be", "Be", "Te", "Te", "Te", "Te", "Te", "Te", "Te", "Be", "Be", "Be", "Be", "Be", "Be", "Be", "Te", "Te", "Te", "Te", "Te", "Te", "Te", "Be", "Be", "Be", "Be", "Be", "Co", "Co", "Co", "Co", "Co", "Co", "Si", "Si", "Si", "Si", "Si", "Si", "Si", "Si", "Co", "Co", "Si", "Si", "Co", "Si", "Si", "Co", "Co", "Co", "Co", "Co", "Co", "Co", "Co", "Co", "Co", "Co", "Co", "Co", "Co", "Co", "Co", "Co", "Co", "Co", "Co", "Co", "Si", "Si", "Si", "Si", "Si", "Si", "Si", "Si", "Si", "Si", "Si", "Si", "Co", "Co", "Co", "Co", "Co", "Co", "Co", "Co", "Co", "Co", "Co", "Co", "Co", "Co", "Co", "Co", "Co", "Co", "Co", "Co", "Co", "Co", "Co", "Co", "Si", "Si", "Si", "Si", "Si", "Si", "Si", "Si", "Si", "Si", "Si", "Si"], "cartesian_positions_angstrom": [[-7.446, 6.98, -16.897], [-4.559, 9.6, -16.847], [1.868, 6.927, -16.75], [-4.785, 3.004, -16.793], [-11.208, 5.539, -16.734], [-1.876, 5.566, -16.727], [-0.594, 7.521, -15.971], [-9.932, 7.492, -15.936], [-7.257, 3.512, -15.922], [-7.796, 11.273, -15.766], [-5.118, 7.242, -15.86], [-2.396, 3.25, -15.784], [-2.208, 9.402, -15.744], [-1.375, 1.07, -15.7], [-8.822, 5.371, -15.697], [0.431, 5.351, -15.526], [-6.65, 9.117, -15.632], [-4.007, 5.046, -15.572], [-2.818, 7.136, -14.776], [-6.439, 5.459, -14.758], [-5.386, 11.047, -14.737], [-3.845, 1.472, -14.73], [-7.685, 7.354, -14.729], [0.003, 2.925, -14.545], [-4.267, 9.024, -14.693], [-9.047, 9.39, -14.65], [1.617, 7.354, -14.511], [-5.227, 3.334, -14.528], [-10.742, 5.007, -14.494], [-1.795, 5.118, -14.432], [-4.613, 6.223, -13.742], [-7.229, 10.408, -13.728], [-1.951, 2.123, -13.737], [-0.485, 6.939, -13.702], [-8.234, 4.64, -13.594], [-9.496, 6.81, -13.639], [-1.777, 8.758, -13.6], [-7.155, 2.598, -13.592], [1.118, 4.608, -13.499], [-3.348, 3.753, -13.202], [3.442, 8.42, -13.25], [0.501, 8.434, -12.611], [-8.641, 8.416, -12.532], [-0.904, 3.829, -12.481], [0.07, 5.856, -11.471], [-3.903, 5.857, -11.403], [-8.299, 6.14, -11.364], [-7.958, 10.309, -11.286], [-3.807, 9.98, -11.272], [-0.197, 1.951, -11.12], [-3.874, 2.169, -11.088], [-5.945, 5.969, -10.014], [-5.864, 10.085, -9.948], [-10.135, 6.0, -9.751], [-5.964, 2.012, -9.753], [-2.017, 1.991, -9.536], [-5.99, 8.007, -8.617], [1.961, 4.046, -8.518], [-1.928, 7.962, -8.52], [-6.009, 4.071, -8.473], [-1.978, 4.105, -8.431], [-10.005, 3.984, -8.432], [1.975, 7.906, -8.42], [-3.927, 8.022, -7.152], [-8.048, 7.984, -7.147], [-3.949, 4.036, -7.053], [0.008, 4.006, -7.055], [-0.008, 8.012, -7.045], [3.941, 7.993, -7.041], [-7.996, 4.023, -7.041], [0.005, 1.995, -5.635], [0.001, 6.006, -5.623], [-7.998, 6.021, -5.657], [-8.0, 9.973, -5.663], [-4.009, 2.023, -5.64], [-4.003, 6.044, -5.661], [-4.002, 10.002, -5.672], [-6.004, 10.006, -4.245], [-10.006, 6.004, -4.245], [-6.004, 2.001, -4.245], [-6.004, 6.004, -4.245], [2.001, 6.004, -4.245], [-2.001, 2.001, -4.245], [-2.001, 6.004, -4.245], [-10.006, 4.002, -2.83], [-10.006, 8.005, -2.83], [-6.004, 4.002, -2.83], [-6.004, 8.005, -2.83], [2.001, 8.005, -2.83], [-2.001, 4.002, -2.83], [-2.001, 8.005, -2.83], [-4.002, 8.005, -1.415], [-8.005, 4.002, -1.415], [0.0, 8.005, -1.415], [-4.002, 4.002, -1.415], [-8.005, 8.005, -1.415], [4.002, 8.005, -1.415], [0.0, 4.002, -1.415], [-4.002, 10.006, 0.0], [-8.005, 6.004, 0.0], [-4.002, 2.001, 0.0], [-4.002, 6.004, 0.0], [-8.005, 10.006, 0.0], [0.0, 2.001, 0.0], [0.0, 6.004, 0.0], [-2.001, 6.004, 1.415], [-2.001, 10.006, 1.415], [2.001, 6.004, 1.415], [-2.001, 2.001, 1.415], [-6.004, 6.004, 1.415], [-6.004, 10.006, 1.415], [-10.006, 6.004, 1.415], [-2.001, 8.005, 2.83], [-6.004, 4.002, 2.83], [2.001, 8.005, 2.83], [-2.001, 4.002, 2.83], [-6.004, 8.005, 2.83], [-10.006, 4.002, 2.83], [-10.006, 8.005, 2.83], [0.0, 4.002, 4.245], [0.0, 8.005, 4.245], [-8.005, 8.005, 4.245], [4.002, 8.005, 4.245], [-4.002, 4.002, 4.245], [-4.002, 8.005, 4.245], [-8.005, 4.002, 4.245], [-0.008, 5.975, 5.711], [-4.004, 1.971, 5.621], [-7.975, 10.017, 5.708], [-0.004, 1.985, 5.671], [-3.918, 6.014, 5.612], [-4.057, 10.022, 5.67], [-8.08, 6.016, 5.684], [-5.964, 5.995, 6.863], [-6.028, 2.056, 6.972], [2.017, 5.953, 7.049], [-2.013, 1.877, 7.035], [-1.993, 5.933, 7.176], [-5.999, 10.109, 7.212], [-10.107, 5.946, 7.214], [-5.842, 4.096, 8.216], [-5.874, 7.935, 8.383], [-1.999, 8.103, 8.414], [-2.119, 3.792, 8.489], [2.028, 7.901, 8.507], [-9.966, 8.012, 8.58], [-10.118, 4.001, 8.79], [0.079, 8.476, 9.897], [-4.045, 8.562, 9.946], [-7.999, 7.277, 9.976], [-0.52, 3.033, 10.072], [-6.533, 5.182, 10.171], [-8.201, 11.555, 10.586], [-5.962, 7.542, 10.871], [-8.593, 4.534, 10.894], [-2.847, 3.332, 10.905], [-1.983, 8.441, 10.928], [0.912, 4.488, 10.972], [-7.295, 2.561, 10.999], [-0.538, 6.45, 11.036], [-7.25, 9.469, 10.994], [-9.92, 6.477, 11.111], [-4.408, 5.01, 11.129], [-1.826, 1.155, 11.094], [2.209, 6.19, 11.799], [-4.766, 2.241, 11.904], [0.117, 1.893, 11.93], [-5.202, 9.776, 11.993], [-10.482, 3.963, 12.024], [-3.855, 7.82, 12.046], [-2.502, 5.796, 12.08], [-7.376, 6.172, 12.057], [-1.04, 4.0, 12.079], [0.385, 8.291, 12.076], [-8.734, 8.129, 12.087], [-6.247, 4.169, 12.142], [-2.755, 9.833, 13.075], [-4.994, 6.169, 13.045], [-7.588, 10.231, 13.078], [0.035, 5.884, 13.079], [-2.269, 2.222, 13.117], [-9.392, 5.845, 13.16], [2.788, 8.032, 13.097], [-3.886, 4.007, 13.226], [-8.384, 3.687, 13.291], [-6.522, 8.052, 13.292], [-1.692, 7.716, 13.31], [1.051, 3.723, 13.31], [2.31, 5.69, 14.11], [-4.422, 1.693, 14.151], [-4.145, 8.252, 14.24], [-7.072, 5.639, 14.226], [-10.84, 4.286, 14.244], [-1.484, 4.336, 14.231], [0.674, 7.685, 14.276], [-6.002, 3.613, 14.336], [-8.66, 7.662, 14.33], [-2.982, 6.056, 14.334], [-5.604, 10.029, 14.322], [-0.271, 2.062, 14.278], [-2.202, 8.744, 15.32], [-8.88, 4.725, 15.324], [0.486, 4.768, 15.29], [-5.845, 7.161, 15.331], [3.484, 7.167, 15.294], [-3.168, 3.156, 15.311], [-1.005, 6.534, 15.413], [-3.681, 10.514, 15.432], [-10.351, 6.52, 15.429], [-4.762, 5.14, 15.414], [-7.41, 9.163, 15.428], [-2.07, 1.143, 15.379], [-5.282, 2.799, 16.373], [-7.937, 6.818, 16.362], [1.405, 6.812, 16.302], [-3.467, 7.064, 16.398], [-6.125, 11.063, 16.39], [-0.8, 3.077, 16.333], [-0.224, 8.653, 16.522], [-6.907, 4.63, 16.583], [-9.565, 8.652, 16.518], [-2.442, 4.907, 16.577], [-5.08, 8.897, 16.616], [0.239, 0.9, 16.56], [-2.959, 2.579, 17.529], [-5.608, 6.588, 17.529], [-8.273, 10.558, 17.521], [-2.698, 9.173, 17.519], [-9.367, 5.219, 17.474], [-0.02, 5.194, 17.482], [2.147, 8.566, 17.572], [-4.56, 4.559, 17.629], [-7.169, 8.558, 17.625], [-1.499, 6.948, 17.605], [-8.152, 2.919, 17.628], [1.184, 2.983, 17.596], [-4.744, 1.652, 18.599], [-7.429, 5.693, 18.578], [1.929, 5.659, 18.556], [-4.36, 8.052, 18.726], [-11.03, 4.076, 18.577], [-1.716, 4.09, 18.611]]}}, {"contact_face": "(001)", "contact_strains_percent": [5.8, -1.8], "area_angstrom2": 112.1, "formula": "Be54Co87Si48Te56", "electron_barrier_eV": 2.1, "hole_barrier_eV": 0.3, "interface_energy_J_per_m2": 1.7, "rough_electron_barriers_at_the_semiconductors_upper_and_lower_faces_from_the_field_in_its_middle_eV": [2.63, 1.57], "k_mesh": [4, 2, 1], "largest_force_eV_per_angstrom": 0.99, "relaxation_settled": false, "thickest_mixed_layer_angstrom": 0.3, "contact_atoms": 135, "contact_atoms_over_3.6_angstrom_from_the_semiconductors": 91, "structure_from_the_learned_potential": {"lattice_angstrom": [[4.002, 8.005, 0.0], [-12.007, 4.002, 0.0], [5.904, 1.869, 36.117]], "species": ["Co", "Co", "Co", "Co", "Co", "Co", "Co", "Co", "Co", "Co", "Co", "Co", "Si", "Si", "Si", "Si", "Si", "Si", "Co", "Co", "Co", "Co", "Co", "Co", "Co", "Co", "Si", "Co", "Co", "Si", "Si", "Co", "Co", "Si", "Si", "Si", "Be", "Be", "Be", "Te", "Te", "Te", "Te", "Te", "Te", "Te", "Be", "Be", "Be", "Be", "Be", "Be", "Be", "Te", "Te", "Te", "Te", "Te", "Te", "Te", "Be", "Be", "Be", "Be", "Be", "Be", "Be", "Te", "Te", "Te", "Te", "Te", "Te", "Te", "Be", "Be", "Be", "Be", "Be", "Be", "Be", "Te", "Te", "Te", "Te", "Te", "Te", "Te", "Be", "Be", "Be", "Be", "Be", "Be", "Be", "Te", "Te", "Te", "Te", "Te", "Te", "Te", "Be", "Be", "Be", "Be", "Be", "Be", "Be", "Te", "Te", "Te", "Te", "Te", "Te", "Te", "Be", "Be", "Be", "Be", "Be", "Be", "Be", "Te", "Te", "Te", "Te", "Te", "Te", "Te", "Be", "Be", "Be", "Be", "Be", "Te", "Te", "Te", "Te", "Te", "Te", "Te", "Be", "Co", "Be", "Be", "Co", "Be", "Co", "Si", "Co", "Si", "Si", "Si", "Si", "Co", "Si", "Co", "Co", "Co", "Co", "Co", "Co", "Co", "Co", "Co", "Co", "Si", "Si", "Si", "Si", "Si", "Si", "Co", "Co", "Co", "Co", "Co", "Co", "Co", "Co", "Co", "Co", "Co", "Co", "Si", "Si", "Si", "Si", "Si", "Si", "Co", "Co", "Co", "Co", "Co", "Co", "Co", "Co", "Co", "Co", "Co", "Co", "Si", "Si", "Si", "Si", "Si", "Si", "Co", "Co", "Co", "Co", "Co", "Co", "Co", "Co", "Co", "Co", "Co", "Co", "Si", "Si", "Si", "Si", "Si", "Si", "Co", "Co", "Co", "Co", "Co", "Co", "Co", "Co", "Co", "Co", "Co", "Co", "Si", "Si", "Si", "Si", "Si", "Si"], "cartesian_positions_angstrom": [[-9.724, 4.378, -13.361], [-0.403, 4.354, -13.324], [-3.034, 8.394, -13.349], [3.026, 6.409, -13.308], [-3.698, 2.395, -13.308], [-6.315, 6.454, -13.338], [-4.311, 10.424, -13.049], [-7.672, 8.393, -13.014], [1.034, 2.394, -12.972], [1.65, 8.377, -12.926], [-1.712, 6.346, -12.92], [-5.078, 4.392, -12.894], [-5.332, 8.506, -12.201], [-6.164, 2.508, -12.14], [-2.844, 4.454, -12.067], [-0.084, 0.464, -12.067], [-8.818, 6.634, -11.992], [0.413, 6.558, -11.97], [1.725, 4.659, -11.964], [-7.565, 4.746, -11.97], [-0.883, 8.58, -11.907], [-1.433, 2.53, -11.913], [-6.768, 10.563, -11.88], [-4.138, 6.584, -11.873], [-10.123, 5.007, -11.007], [2.456, 6.968, -11.003], [-8.267, 9.101, -10.994], [-4.23, 2.953, -10.97], [-3.468, 9.093, -10.968], [-2.914, 1.097, -10.897], [-8.685, 3.1, -10.984], [-6.737, 7.282, -10.952], [-0.819, 4.884, -10.897], [-5.646, 5.236, -10.872], [0.593, 2.978, -10.867], [-2.172, 6.986, -10.844], [-2.202, 3.165, -10.102], [-5.959, 9.534, -9.974], [1.445, 5.378, -9.872], [-5.573, 3.825, -8.718], [1.935, 7.795, -8.629], [-2.276, 8.294, -8.609], [-10.016, 3.964, -8.612], [-6.167, 7.753, -8.453], [-1.711, 4.502, -8.346], [-10.062, 7.802, -8.203], [-8.002, 3.959, -7.212], [-0.108, 8.046, -7.232], [-8.024, 11.982, -7.16], [-3.851, 4.154, -7.127], [-4.108, 7.912, -7.12], [-8.036, 7.952, -6.976], [0.071, 4.032, -6.834], [-0.028, 1.934, -5.636], [-0.007, 6.123, -5.614], [-7.973, 5.905, -5.664], [-8.007, 10.013, -5.67], [-3.965, 2.043, -5.76], [-4.004, 6.023, -5.617], [-4.011, 9.989, -5.737], [-6.004, 10.006, -4.245], [-10.006, 6.004, -4.245], [-6.004, 2.001, -4.245], [-6.004, 6.004, -4.245], [2.001, 6.004, -4.245], [-2.001, 2.001, -4.245], [-2.001, 6.004, -4.245], [-10.006, 4.002, -2.83], [-10.006, 8.005, -2.83], [-6.004, 4.002, -2.83], [-6.004, 8.005, -2.83], [2.001, 8.005, -2.83], [-2.001, 4.002, -2.83], [-2.001, 8.005, -2.83], [-4.002, 8.005, -1.415], [-8.005, 4.002, -1.415], [0.0, 8.005, -1.415], [-4.002, 4.002, -1.415], [-8.005, 8.005, -1.415], [4.002, 8.005, -1.415], [0.0, 4.002, -1.415], [-4.002, 10.006, 0.0], [-8.005, 6.004, 0.0], [-4.002, 2.001, 0.0], [-4.002, 6.004, 0.0], [-8.005, 10.006, 0.0], [0.0, 2.001, 0.0], [0.0, 6.004, 0.0], [-2.001, 6.004, 1.415], [-2.001, 10.006, 1.415], [2.001, 6.004, 1.415], [-2.001, 2.001, 1.415], [-6.004, 6.004, 1.415], [-6.004, 10.006, 1.415], [-10.006, 6.004, 1.415], [-2.001, 8.005, 2.83], [-6.004, 4.002, 2.83], [2.001, 8.005, 2.83], [-2.001, 4.002, 2.83], [-6.004, 8.005, 2.83], [-10.006, 4.002, 2.83], [-10.006, 8.005, 2.83], [0.0, 4.002, 4.245], [0.0, 8.005, 4.245], [-8.005, 8.005, 4.245], [4.002, 8.005, 4.245], [-4.002, 4.002, 4.245], [-4.002, 8.005, 4.245], [-8.005, 4.002, 4.245], [-0.027, 5.996, 5.628], [-4.017, 2.016, 5.654], [-7.996, 9.997, 5.654], [-0.004, 2.01, 5.616], [-4.001, 5.985, 5.663], [-3.996, 10.013, 5.679], [-7.977, 6.0, 5.652], [1.973, 5.997, 7.0], [-10.006, 5.949, 7.016], [-1.998, 2.033, 7.02], [-2.002, 6.048, 7.1], [-6.0, 10.002, 7.16], [-5.983, 5.955, 7.169], [-5.994, 2.015, 7.184], [1.969, 8.02, 8.36], [1.913, 3.979, 8.438], [-9.944, 4.077, 8.488], [-2.123, 7.97, 8.506], [-5.925, 7.964, 8.537], [-1.938, 3.978, 8.561], [-6.028, 3.991, 8.64], [-8.01, 8.286, 9.552], [-0.009, 0.134, 9.646], [-0.084, 7.971, 9.668], [-3.998, 3.879, 9.896], [0.038, 3.969, 10.033], [-7.659, 10.182, 10.976], [-4.106, 1.792, 11.205], [0.368, 6.13, 11.267], [-0.249, 1.778, 11.501], [-8.361, 6.624, 11.576], [-3.517, 5.669, 11.593], [-3.692, 9.441, 12.428], [2.664, 6.942, 12.804], [-2.362, 1.137, 12.927], [-1.154, 5.42, 12.92], [-10.212, 5.438, 12.99], [-8.083, 8.887, 13.055], [-6.643, 7.101, 13.161], [-5.416, 5.132, 13.132], [-0.732, 8.932, 13.742], [0.496, 6.824, 13.841], [-6.905, 10.786, 13.885], [-7.546, 4.838, 13.964], [1.813, 4.86, 13.928], [-1.691, 3.02, 13.888], [-0.088, 0.753, 13.952], [-4.397, 6.906, 13.989], [-2.891, 4.925, 13.993], [-6.325, 2.845, 14.043], [-5.517, 8.868, 14.083], [-8.879, 6.789, 14.092], [-2.872, 8.461, 14.68], [-9.607, 4.432, 14.866], [-0.262, 4.494, 14.807], [3.114, 6.431, 14.946], [-3.617, 2.464, 14.909], [-6.284, 6.404, 15.143], [1.827, 8.334, 15.089], [-1.529, 6.399, 15.101], [1.115, 2.34, 15.158], [-4.873, 4.331, 15.168], [-7.521, 8.342, 15.216], [-4.195, 10.347, 15.26], [-0.447, 8.244, 15.886], [-1.077, 2.266, 15.915], [-6.42, 10.264, 16.029], [-3.708, 6.301, 16.008], [-9.812, 8.219, 16.012], [-7.158, 4.231, 16.083], [-2.436, 4.264, 16.328], [-8.495, 6.232, 16.444], [-5.796, 2.247, 16.361], [0.89, 6.27, 16.316], [-11.798, 4.248, 16.368], [-5.106, 8.256, 16.439], [-6.248, 6.352, 17.362], [-0.205, 4.339, 17.142], [-9.574, 4.317, 17.219], [-2.864, 8.335, 17.142], [-3.537, 2.348, 17.165], [3.102, 6.347, 17.224], [-4.906, 4.486, 17.404], [1.076, 2.428, 17.437], [-4.236, 10.439, 17.49], [-1.525, 6.45, 17.39], [1.759, 8.469, 17.373], [-7.607, 8.454, 17.458], [-4.225, 6.84, 18.367], [1.732, 4.844, 18.334], [-7.628, 4.825, 18.412], [-0.892, 8.837, 18.295], [-1.562, 2.836, 18.3], [-6.943, 10.835, 18.37], [-2.9, 4.947, 18.482], [-8.979, 6.947, 18.577], [-6.247, 2.948, 18.519], [0.422, 6.952, 18.516], [-0.283, 0.933, 18.544], [-5.617, 8.941, 18.566], [-6.733, 7.036, 19.425], [-0.682, 5.019, 19.334], [-10.057, 4.997, 19.402], [-3.345, 9.014, 19.374], [-4.021, 3.04, 19.31], [2.628, 7.029, 19.364], [-5.385, 5.032, 19.793], [0.644, 3.014, 19.802], [-8.724, 3.011, 19.828], [-1.998, 7.034, 19.774], [-2.689, 1.03, 19.77], [-8.067, 9.031, 19.811], [-4.272, 6.968, 20.632], [1.735, 4.94, 20.621], [-7.615, 4.934, 20.678], [-0.923, 8.952, 20.589], [-1.597, 2.966, 20.588], [-6.959, 10.95, 20.655], [-2.929, 4.87, 20.761], [-8.941, 6.818, 20.846], [-6.246, 2.847, 20.798], [0.444, 6.846, 20.817], [-0.26, 0.831, 20.831], [-5.614, 8.84, 20.831], [-6.249, 6.463, 21.768], [-0.22, 4.451, 21.713], [-9.571, 4.411, 21.817], [-2.856, 8.421, 21.773], [-3.574, 2.482, 21.675], [3.058, 6.454, 21.76], [-4.883, 4.354, 21.938], [1.115, 2.318, 21.965], [-4.199, 10.318, 21.921], [-1.526, 6.351, 21.917], [1.776, 8.357, 21.959], [-7.594, 8.341, 21.929]]}, "structure_relaxed_in_r2scan": {"lattice_angstrom": [[4.002, 8.005, 0.0], [-12.007, 4.002, 0.0], [5.884, 1.909, 36.157]], "species": ["Co", "Co", "Co", "Co", "Co", "Co", "Co", "Co", "Co", "Co", "Co", "Co", "Si", "Si", "Si", "Si", "Si", "Si", "Co", "Co", "Co", "Co", "Co", "Co", "Co", "Co", "Si", "Co", "Co", "Si", "Si", "Co", "Co", "Si", "Si", "Si", "Be", "Be", "Be", "Te", "Te", "Te", "Te", "Te", "Te", "Te", "Be", "Be", "Be", "Be", "Be", "Be", "Be", "Te", "Te", "Te", "Te", "Te", "Te", "Te", "Be", "Be", "Be", "Be", "Be", "Be", "Be", "Te", "Te", "Te", "Te", "Te", "Te", "Te", "Be", "Be", "Be", "Be", "Be", "Be", "Be", "Te", "Te", "Te", "Te", "Te", "Te", "Te", "Be", "Be", "Be", "Be", "Be", "Be", "Be", "Te", "Te", "Te", "Te", "Te", "Te", "Te", "Be", "Be", "Be", "Be", "Be", "Be", "Be", "Te", "Te", "Te", "Te", "Te", "Te", "Te", "Be", "Be", "Be", "Be", "Be", "Be", "Be", "Te", "Te", "Te", "Te", "Te", "Te", "Te", "Be", "Be", "Be", "Be", "Be", "Te", "Te", "Te", "Te", "Te", "Te", "Te", "Be", "Co", "Be", "Be", "Co", "Be", "Co", "Si", "Co", "Si", "Si", "Si", "Si", "Co", "Si", "Co", "Co", "Co", "Co", "Co", "Co", "Co", "Co", "Co", "Co", "Si", "Si", "Si", "Si", "Si", "Si", "Co", "Co", "Co", "Co", "Co", "Co", "Co", "Co", "Co", "Co", "Co", "Co", "Si", "Si", "Si", "Si", "Si", "Si", "Co", "Co", "Co", "Co", "Co", "Co", "Co", "Co", "Co", "Co", "Co", "Co", "Si", "Si", "Si", "Si", "Si", "Si", "Co", "Co", "Co", "Co", "Co", "Co", "Co", "Co", "Co", "Co", "Co", "Co", "Si", "Si", "Si", "Si", "Si", "Si", "Co", "Co", "Co", "Co", "Co", "Co", "Co", "Co", "Co", "Co", "Co", "Co", "Si", "Si", "Si", "Si", "Si", "Si"], "cartesian_positions_angstrom": [[-9.755, 4.323, -13.33], [-0.452, 4.304, -13.309], [-3.018, 8.386, -13.359], [3.049, 6.371, -13.291], [-3.712, 2.354, -13.335], [-6.286, 6.449, -13.34], [-4.29, 10.418, -13.105], [-7.65, 8.38, -13.076], [1.01, 2.367, -12.987], [1.672, 8.356, -12.957], [-1.726, 6.32, -12.957], [-5.052, 4.39, -12.919], [-5.296, 8.491, -12.249], [-6.131, 2.512, -12.146], [-2.823, 4.426, -12.06], [-0.063, 0.42, -12.056], [-8.883, 6.693, -11.92], [0.363, 6.594, -11.868], [1.624, 4.702, -11.987], [-7.609, 4.829, -11.987], [-0.888, 8.555, -11.909], [-1.472, 2.511, -11.906], [-6.754, 10.474, -11.84], [-4.12, 6.596, -11.861], [-10.122, 4.986, -11.0], [2.457, 6.97, -10.991], [-8.346, 9.078, -11.021], [-4.183, 2.886, -11.008], [-3.412, 9.06, -10.976], [-2.902, 1.031, -10.881], [-8.696, 3.113, -11.034], [-6.743, 7.324, -10.963], [-0.841, 4.875, -10.882], [-5.666, 5.262, -10.904], [0.556, 2.957, -10.868], [-2.137, 6.945, -10.818], [-2.161, 3.089, -10.049], [-6.072, 9.751, -9.8], [1.385, 5.39, -9.884], [-5.58, 3.835, -8.773], [1.954, 7.812, -8.606], [-2.235, 8.263, -8.584], [-10.014, 3.986, -8.567], [-6.156, 7.794, -8.466], [-1.722, 4.498, -8.335], [-10.055, 7.794, -8.245], [-7.982, 3.978, -7.178], [-0.093, 8.026, -7.2], [-8.019, 12.002, -7.11], [-3.857, 4.148, -7.14], [-4.1, 7.93, -7.112], [-8.031, 7.984, -6.988], [0.079, 4.026, -6.856], [-0.022, 1.955, -5.63], [0.002, 6.097, -5.612], [-7.975, 5.937, -5.672], [-8.009, 10.017, -5.664], [-3.97, 2.041, -5.766], [-4.01, 6.023, -5.633], [-4.007, 9.997, -5.735], [-6.004, 10.006, -4.245], [-10.006, 6.004, -4.245], [-6.004, 2.001, -4.245], [-6.004, 6.004, -4.245], [2.001, 6.004, -4.245], [-2.001, 2.001, -4.245], [-2.001, 6.004, -4.245], [-10.006, 4.002, -2.83], [-10.006, 8.005, -2.83], [-6.004, 4.002, -2.83], [-6.004, 8.005, -2.83], [2.001, 8.005, -2.83], [-2.001, 4.002, -2.83], [-2.001, 8.005, -2.83], [-4.002, 8.005, -1.415], [-8.005, 4.002, -1.415], [0.0, 8.005, -1.415], [-4.002, 4.002, -1.415], [-8.005, 8.005, -1.415], [4.002, 8.005, -1.415], [0.0, 4.002, -1.415], [-4.002, 10.006, 0.0], [-8.005, 6.004, 0.0], [-4.002, 2.001, 0.0], [-4.002, 6.004, 0.0], [-8.005, 10.006, 0.0], [0.0, 2.001, 0.0], [0.0, 6.004, 0.0], [-2.001, 6.004, 1.415], [-2.001, 10.006, 1.415], [2.001, 6.004, 1.415], [-2.001, 2.001, 1.415], [-6.004, 6.004, 1.415], [-6.004, 10.006, 1.415], [-10.006, 6.004, 1.415], [-2.001, 8.005, 2.83], [-6.004, 4.002, 2.83], [2.001, 8.005, 2.83], [-2.001, 4.002, 2.83], [-6.004, 8.005, 2.83], [-10.006, 4.002, 2.83], [-10.006, 8.005, 2.83], [0.0, 4.002, 4.245], [0.0, 8.005, 4.245], [-8.005, 8.005, 4.245], [4.002, 8.005, 4.245], [-4.002, 4.002, 4.245], [-4.002, 8.005, 4.245], [-8.005, 4.002, 4.245], [-0.016, 6.001, 5.648], [-4.021, 2.019, 5.656], [-8.009, 10.005, 5.673], [-0.002, 2.004, 5.626], [-4.0, 5.997, 5.671], [-4.0, 10.016, 5.683], [-7.979, 6.0, 5.659], [1.97, 6.018, 7.041], [-10.008, 5.927, 7.019], [-2.004, 2.036, 7.012], [-1.996, 6.078, 7.094], [-6.01, 10.009, 7.141], [-5.984, 5.989, 7.156], [-5.994, 2.043, 7.16], [1.928, 8.065, 8.428], [1.929, 3.943, 8.452], [-9.908, 4.047, 8.501], [-2.113, 8.022, 8.512], [-5.925, 7.989, 8.548], [-1.928, 3.999, 8.54], [-6.021, 4.027, 8.624], [-8.012, 8.135, 9.603], [0.02, 0.151, 9.631], [-0.145, 8.093, 9.782], [-3.968, 3.984, 9.824], [0.05, 3.988, 10.004], [-7.919, 10.126, 10.91], [-4.191, 2.044, 11.356], [0.301, 6.174, 11.246], [-0.191, 1.802, 11.457], [-8.011, 6.278, 11.535], [-3.482, 5.751, 11.528], [-3.718, 9.318, 12.351], [2.647, 6.942, 12.828], [-2.36, 1.172, 12.914], [-1.188, 5.414, 12.918], [-10.167, 5.41, 12.964], [-7.994, 8.947, 13.042], [-6.603, 7.226, 13.206], [-5.565, 5.171, 12.908], [-0.563, 8.748, 13.806], [0.569, 6.771, 13.788], [-6.914, 10.8, 13.888], [-7.538, 4.794, 14.01], [1.848, 4.764, 13.885], [-1.69, 3.072, 13.879], [-0.107, 0.742, 13.914], [-4.413, 6.921, 13.97], [-3.05, 4.955, 13.939], [-5.74, 2.59, 13.398], [-5.518, 8.93, 14.076], [-8.828, 6.802, 14.019], [-2.848, 8.446, 14.591], [-9.584, 4.383, 14.833], [-0.23, 4.498, 14.77], [3.092, 6.406, 14.93], [-3.581, 2.46, 14.892], [-6.266, 6.341, 15.136], [1.854, 8.321, 15.064], [-1.526, 6.355, 15.102], [1.172, 2.305, 15.14], [-4.997, 4.234, 15.032], [-7.48, 8.315, 15.22], [-4.175, 10.26, 15.308], [-0.454, 8.22, 15.953], [-1.048, 2.274, 15.905], [-6.445, 10.253, 16.067], [-3.714, 6.29, 16.006], [-9.781, 8.218, 16.029], [-7.258, 4.179, 16.111], [-2.437, 4.27, 16.269], [-8.492, 6.226, 16.423], [-5.862, 2.255, 16.209], [0.896, 6.261, 16.291], [-11.796, 4.247, 16.335], [-5.122, 8.238, 16.417], [-6.254, 6.384, 17.387], [-0.206, 4.344, 17.127], [-9.572, 4.324, 17.231], [-2.859, 8.342, 17.103], [-3.551, 2.36, 17.155], [3.113, 6.358, 17.234], [-4.973, 4.491, 17.32], [1.06, 2.417, 17.442], [-4.27, 10.409, 17.546], [-1.568, 6.442, 17.406], [1.741, 8.468, 17.355], [-7.63, 8.442, 17.47], [-4.18, 6.839, 18.36], [1.732, 4.846, 18.32], [-7.602, 4.815, 18.434], [-0.908, 8.86, 18.272], [-1.554, 2.845, 18.267], [-6.925, 10.843, 18.378], [-2.938, 4.916, 18.444], [-8.998, 6.944, 18.586], [-6.247, 2.928, 18.48], [0.396, 6.966, 18.522], [-0.305, 0.934, 18.547], [-5.648, 8.926, 18.592], [-6.742, 7.048, 19.475], [-0.69, 5.028, 19.362], [-10.058, 4.999, 19.474], [-3.346, 9.012, 19.441], [-4.037, 3.058, 19.311], [2.614, 7.041, 19.396], [-5.388, 5.053, 19.755], [0.641, 3.019, 19.783], [-8.737, 3.012, 19.842], [-1.987, 7.049, 19.766], [-2.698, 1.047, 19.737], [-8.075, 9.043, 19.8], [-4.29, 6.976, 20.652], [1.708, 4.947, 20.618], [-7.644, 4.93, 20.71], [-0.952, 8.967, 20.594], [-1.621, 2.985, 20.572], [-6.983, 10.956, 20.684], [-2.934, 4.898, 20.754], [-8.932, 6.816, 20.874], [-6.25, 2.87, 20.794], [0.448, 6.862, 20.843], [-0.259, 0.844, 20.856], [-5.61, 8.852, 20.871], [-6.27, 6.459, 21.794], [-0.254, 4.459, 21.721], [-9.578, 4.372, 21.919], [-2.865, 8.393, 21.85], [-3.591, 2.499, 21.657], [3.019, 6.452, 21.778], [-4.893, 4.368, 21.946], [1.121, 2.314, 21.977], [-4.184, 10.314, 21.95], [-1.525, 6.368, 21.937], [1.781, 8.376, 21.974], [-7.601, 8.339, 21.952]]}}, {"contact_face": "(010)", "contact_strains_percent": [0.6, -5.8], "area_angstrom2": 96.1, "formula": "Be48Co84Si42Te54", "electron_barrier_eV": 2.32, "hole_barrier_eV": 0.09, "interface_energy_J_per_m2": 1.72, "k_mesh": [4, 2, 1], "largest_force_eV_per_angstrom": 0.085, "relaxation_settled": true, "thickest_mixed_layer_angstrom": 0.0, "contact_atoms": 126, "contact_atoms_over_3.6_angstrom_from_the_semiconductors": 87, "structure_from_the_learned_potential": {"lattice_angstrom": [[8.005, 0.0, 0.0], [0.0, 12.007, 0.0], [2.488, -3.732, 38.904]], "species": ["Co", "Co", "Co", "Co", "Co", "Co", "Co", "Co", "Si", "Co", "Si", "Co", "Si", "Co", "Co", "Si", "Si", "Si", "Co", "Co", "Co", "Si", "Si", "Si", "Co", "Co", "Si", "Si", "Co", "Si", "Co", "Co", "Co", "Co", "Co", "Co", "Be", "Be", "Te", "Te", "Te", "Te", "Te", "Te", "Be", "Be", "Be", "Be", "Te", "Te", "Te", "Te", "Te", "Te", "Be", "Be", "Be", "Be", "Be", "Be", "Te", "Te", "Te", "Te", "Te", "Te", "Be", "Be", "Be", "Be", "Be", "Be", "Te", "Te", "Te", "Te", "Te", "Te", "Be", "Be", "Be", "Be", "Be", "Be", "Te", "Te", "Te", "Te", "Te", "Te", "Be", "Be", "Be", "Be", "Be", "Be", "Te", "Te", "Te", "Te", "Te", "Te", "Be", "Be", "Be", "Be", "Be", "Be", "Te", "Te", "Te", "Te", "Te", "Te", "Be", "Be", "Be", "Be", "Be", "Be", "Te", "Te", "Te", "Te", "Te", "Te", "Be", "Be", "Be", "Be", "Te", "Te", "Te", "Te", "Te", "Te", "Be", "Be", "Co", "Co", "Co", "Co", "Co", "Co", "Co", "Si", "Co", "Si", "Si", "Co", "Si", "Si", "Si", "Co", "Co", "Co", "Si", "Si", "Co", "Si", "Si", "Co", "Si", "Si", "Co", "Co", "Co", "Co", "Co", "Co", "Co", "Co", "Co", "Co", "Co", "Co", "Co", "Si", "Si", "Si", "Co", "Co", "Co", "Co", "Co", "Co", "Co", "Co", "Co", "Si", "Si", "Si", "Co", "Co", "Co", "Co", "Co", "Co", "Si", "Si", "Si", "Si", "Si", "Si", "Co", "Co", "Co", "Co", "Co", "Co", "Co", "Co", "Co", "Si", "Si", "Si", "Co", "Co", "Co", "Co", "Co", "Co", "Co", "Co", "Co", "Si", "Si", "Si"], "cartesian_positions_angstrom": [[6.874, 7.305, -15.812], [1.243, 11.865, -15.827], [4.203, 11.261, -15.82], [3.903, 7.806, -15.805], [1.428, 3.339, -15.744], [5.067, 1.7, -15.71], [6.652, 3.687, -15.662], [2.397, 5.744, -15.658], [7.841, 1.764, -15.651], [7.798, 9.746, -15.607], [5.142, 5.837, -15.58], [1.312, 7.909, -15.612], [0.165, 5.357, -15.586], [6.641, 11.862, -15.601], [3.964, 3.862, -15.568], [5.568, 9.352, -15.535], [2.855, 1.411, -15.554], [2.386, 9.896, -15.513], [6.627, 5.665, -13.87], [3.951, 9.629, -13.884], [5.36, 7.671, -13.79], [5.018, 0.038, -13.861], [0.246, 11.602, -13.855], [2.829, 7.634, -13.862], [2.692, 11.687, -13.796], [1.264, 1.674, -13.838], [7.579, 8.009, -13.817], [2.324, 4.021, -13.812], [6.636, 1.683, -13.748], [5.484, 3.702, -13.724], [3.929, 5.593, -13.68], [1.076, 6.249, -13.647], [3.924, 2.095, -13.573], [6.531, 10.22, -13.535], [1.251, 9.433, -13.374], [0.121, 3.86, -13.282], [2.525, 0.991, -12.078], [5.184, 8.956, -12.065], [3.029, 10.389, -11.66], [8.023, 1.966, -11.669], [0.208, 5.618, -11.407], [4.382, 6.522, -11.378], [7.53, 9.639, -11.266], [3.898, 2.544, -11.058], [2.181, 6.023, -9.907], [6.209, 5.977, -9.86], [5.715, 1.949, -9.627], [1.568, 10.067, -9.647], [5.934, 11.89, -8.571], [1.984, 8.001, -8.51], [6.116, 4.006, -8.454], [1.857, 0.094, -8.519], [2.097, 4.046, -8.514], [6.07, 7.964, -8.487], [3.927, 11.985, -7.165], [4.064, 7.995, -7.101], [7.903, 0.008, -7.108], [4.026, 4.032, -7.066], [0.129, 4.03, -7.061], [7.984, 7.981, -7.037], [3.999, 1.99, -5.678], [4.011, 6.016, -5.644], [3.996, 10.002, -5.679], [0.001, 2.009, -5.658], [0.016, 6.0, -5.621], [-0.01, 10.009, -5.651], [6.004, 10.006, -4.245], [6.004, 2.001, -4.245], [6.004, 6.004, -4.245], [2.001, 10.006, -4.245], [2.001, 2.001, -4.245], [2.001, 6.004, -4.245], [6.004, 12.007, -2.83], [6.004, 4.002, -2.83], [6.004, 8.005, -2.83], [2.001, 12.007, -2.83], [2.001, 4.002, -2.83], [2.001, 8.005, -2.83], [0.0, 8.005, -1.415], [0.0, 0.0, -1.415], [0.0, 4.002, -1.415], [4.002, 8.005, -1.415], [4.002, 0.0, -1.415], [4.002, 4.002, -1.415], [0.0, 10.006, 0.0], [0.0, 2.001, 0.0], [0.0, 6.004, 0.0], [4.002, 10.006, 0.0], [4.002, 2.001, 0.0], [4.002, 6.004, 0.0], [2.001, 6.004, 1.415], [2.001, 10.006, 1.415], [2.001, 2.001, 1.415], [6.004, 6.004, 1.415], [6.004, 10.006, 1.415], [6.004, 2.001, 1.415], [2.001, 8.005, 2.83], [2.001, 12.007, 2.83], [2.001, 4.002, 2.83], [6.004, 8.005, 2.83], [6.004, 12.007, 2.83], [6.004, 4.002, 2.83], [4.002, 4.002, 4.245], [4.002, 8.005, 4.245], [4.002, 0.0, 4.245], [8.005, 4.002, 4.245], [8.005, 8.005, 4.245], [8.005, 0.0, 4.245], [3.996, 6.0, 5.67], [3.961, 10.0, 5.662], [3.994, 2.005, 5.67], [0.044, 6.007, 5.644], [-0.005, 10.0, 5.635], [8.01, 2.006, 5.641], [6.046, 6.085, 7.021], [6.001, 10.018, 7.051], [6.028, 1.923, 7.069], [1.971, 1.926, 7.098], [1.941, 9.965, 7.148], [2.006, 6.121, 7.147], [5.89, 8.006, 8.421], [6.148, 4.039, 8.436], [5.839, 11.992, 8.483], [1.955, 11.981, 8.522], [2.037, 4.019, 8.526], [2.023, 8.014, 8.674], [7.868, 11.958, 9.7], [7.864, 7.926, 9.734], [4.132, 3.721, 9.597], [0.072, 3.956, 9.998], [7.471, 9.957, 11.228], [4.409, 2.009, 11.193], [0.111, 1.911, 11.376], [7.971, 5.952, 11.375], [4.817, 6.718, 11.675], [2.833, 10.538, 11.714], [5.084, 9.283, 12.149], [2.393, 1.212, 12.12], [1.081, 9.65, 13.348], [6.366, 1.698, 13.354], [6.418, 5.855, 13.561], [6.384, 10.413, 13.527], [1.006, 6.336, 13.568], [3.662, 2.435, 13.581], [3.738, 5.734, 13.633], [2.702, 7.806, 13.821], [1.075, 1.878, 13.809], [5.402, 3.817, 13.806], [2.116, 4.194, 13.808], [2.512, 11.895, 13.835], [7.459, 8.198, 13.878], [4.79, 0.171, 13.887], [0.097, 11.794, 13.888], [5.209, 7.932, 13.844], [7.846, 3.944, 13.848], [3.786, 9.857, 13.917], [7.484, 2.183, 15.441], [2.183, 10.168, 15.521], [6.49, 0.13, 15.567], [4.929, 6.13, 15.534], [5.416, 9.587, 15.567], [1.161, 8.127, 15.561], [2.741, 1.576, 15.543], [0.06, 5.568, 15.545], [7.639, 9.986, 15.609], [3.8, 4.125, 15.598], [4.963, 1.994, 15.613], [2.262, 5.972, 15.651], [3.704, 8.093, 15.813], [1.387, 3.452, 15.806], [6.751, 7.455, 15.823], [6.329, 4.164, 15.807], [1.033, 12.158, 15.845], [4.05, 11.502, 15.86], [0.546, 6.62, 17.521], [3.224, 2.602, 17.523], [5.894, 10.625, 17.52], [2.362, 7.904, 17.562], [5.028, 3.9, 17.575], [7.692, 11.929, 17.588], [3.6, 9.846, 17.597], [6.265, 5.846, 17.619], [0.935, 1.855, 17.631], [2.617, 12.125, 17.685], [5.286, 8.114, 17.647], [7.957, 4.119, 17.632], [1.148, 10.142, 17.547], [3.823, 6.127, 17.546], [6.511, 2.129, 17.531], [7.486, 8.668, 17.566], [2.156, 4.65, 17.571], [4.833, 0.677, 17.589], [3.588, 8.046, 19.449], [6.26, 4.033, 19.451], [0.906, 12.047, 19.486], [1.133, 8.345, 19.439], [3.801, 4.343, 19.456], [6.476, 0.338, 19.482], [2.364, 10.298, 19.44], [5.024, 6.287, 19.461], [7.697, 2.276, 19.473], [5.278, 9.538, 19.428], [7.949, 5.528, 19.438], [2.605, 1.538, 19.452], [2.135, 6.088, 19.441], [4.804, 2.083, 19.46], [7.467, 10.088, 19.442], [4.239, 11.541, 19.463], [6.903, 7.524, 19.441], [1.557, 3.532, 19.455], [0.556, 6.608, 21.371], [3.197, 2.646, 21.356], [5.893, 10.635, 21.344], [2.366, 7.917, 21.33], [5.038, 3.902, 21.344], [7.743, 11.901, 21.43], [3.621, 9.87, 21.289], [6.272, 5.844, 21.316], [0.933, 1.826, 21.372], [2.611, 12.128, 21.228], [5.298, 8.13, 21.218], [7.95, 4.12, 21.229], [1.158, 10.119, 21.33], [3.825, 6.145, 21.368], [6.484, 2.12, 21.369], [7.495, 8.654, 21.306], [2.147, 4.696, 21.32], [4.807, 0.656, 21.353]]}, "structure_relaxed_in_r2scan": {"lattice_angstrom": [[8.005, 0.0, 0.0], [0.0, 12.007, 0.0], [2.498, -3.724, 39.192]], "species": ["Co", "Co", "Co", "Co", "Co", "Co", "Co", "Co", "Si", "Co", "Si", "Co", "Si", "Co", "Co", "Si", "Si", "Si", "Co", "Co", "Co", "Si", "Si", "Si", "Co", "Co", "Si", "Si", "Co", "Si", "Co", "Co", "Co", "Co", "Co", "Co", "Be", "Be", "Te", "Te", "Te", "Te", "Te", "Te", "Be", "Be", "Be", "Be", "Te", "Te", "Te", "Te", "Te", "Te", "Be", "Be", "Be", "Be", "Be", "Be", "Te", "Te", "Te", "Te", "Te", "Te", "Be", "Be", "Be", "Be", "Be", "Be", "Te", "Te", "Te", "Te", "Te", "Te", "Be", "Be", "Be", "Be", "Be", "Be", "Te", "Te", "Te", "Te", "Te", "Te", "Be", "Be", "Be", "Be", "Be", "Be", "Te", "Te", "Te", "Te", "Te", "Te", "Be", "Be", "Be", "Be", "Be", "Be", "Te", "Te", "Te", "Te", "Te", "Te", "Be", "Be", "Be", "Be", "Be", "Be", "Te", "Te", "Te", "Te", "Te", "Te", "Be", "Be", "Be", "Be", "Te", "Te", "Te", "Te", "Te", "Te", "Be", "Be", "Co", "Co", "Co", "Co", "Co", "Co", "Co", "Si", "Co", "Si", "Si", "Co", "Si", "Si", "Si", "Co", "Co", "Co", "Si", "Si", "Co", "Si", "Si", "Co", "Si", "Si", "Co", "Co", "Co", "Co", "Co", "Co", "Co", "Co", "Co", "Co", "Co", "Co", "Co", "Si", "Si", "Si", "Co", "Co", "Co", "Co", "Co", "Co", "Co", "Co", "Co", "Si", "Si", "Si", "Co", "Co", "Co", "Co", "Co", "Co", "Si", "Si", "Si", "Si", "Si", "Si", "Co", "Co", "Co", "Co", "Co", "Co", "Co", "Co", "Co", "Si", "Si", "Si", "Co", "Co", "Co", "Co", "Co", "Co", "Co", "Co", "Co", "Si", "Si", "Si"], "cartesian_positions_angstrom": [[6.665, 7.37, -15.876], [1.276, 11.903, -15.867], [3.966, 11.35, -15.862], [3.948, 7.768, -15.786], [1.314, 3.35, -15.815], [5.114, 1.702, -15.69], [6.642, 3.723, -15.699], [2.415, 5.715, -15.673], [7.766, 1.722, -15.7], [7.818, 9.743, -15.571], [5.107, 5.728, -15.652], [1.221, 7.833, -15.626], [0.125, 5.436, -15.589], [6.549, 11.779, -15.643], [3.893, 3.782, -15.618], [5.506, 9.464, -15.535], [2.852, 1.481, -15.516], [2.301, 9.845, -15.536], [6.591, 5.732, -13.876], [3.922, 9.695, -13.881], [5.275, 7.717, -13.769], [4.894, 0.03, -13.885], [0.222, 11.598, -13.9], [2.822, 7.622, -13.858], [2.586, 11.688, -13.752], [1.235, 1.705, -13.858], [7.532, 7.949, -13.849], [2.248, 3.978, -13.85], [6.635, 1.508, -13.705], [5.509, 3.672, -13.752], [3.915, 5.507, -13.684], [1.098, 6.237, -13.6], [3.87, 2.18, -13.508], [6.481, 10.236, -13.451], [1.261, 9.319, -13.357], [0.006, 3.844, -13.414], [2.427, 1.034, -12.03], [5.074, 8.991, -11.984], [2.955, 10.375, -11.601], [7.986, 2.035, -11.61], [0.123, 5.595, -11.412], [4.307, 6.489, -11.349], [7.507, 9.534, -11.225], [3.928, 2.439, -10.987], [2.144, 6.015, -9.906], [6.155, 5.963, -9.85], [5.894, 1.935, -9.704], [1.469, 10.082, -9.617], [5.949, 11.894, -8.563], [1.94, 8.001, -8.512], [6.118, 3.989, -8.454], [1.84, 0.098, -8.485], [2.122, 4.043, -8.51], [6.041, 7.96, -8.482], [3.934, 11.993, -7.165], [4.026, 8.008, -7.094], [7.893, 0.008, -7.076], [4.051, 4.014, -7.048], [0.114, 4.011, -7.058], [7.966, 7.989, -7.023], [3.998, 1.98, -5.681], [4.009, 6.019, -5.658], [3.995, 10.014, -5.688], [0.002, 2.007, -5.652], [0.017, 5.996, -5.638], [-0.017, 10.011, -5.647], [6.004, 10.006, -4.245], [6.004, 2.001, -4.245], [6.004, 6.004, -4.245], [2.001, 10.006, -4.245], [2.001, 2.001, -4.245], [2.001, 6.004, -4.245], [6.004, 12.007, -2.83], [6.004, 4.002, -2.83], [6.004, 8.005, -2.83], [2.001, 12.007, -2.83], [2.001, 4.002, -2.83], [2.001, 8.005, -2.83], [0.0, 8.005, -1.415], [0.0, 0.0, -1.415], [0.0, 4.002, -1.415], [4.002, 8.005, -1.415], [4.002, 0.0, -1.415], [4.002, 4.002, -1.415], [0.0, 10.006, 0.0], [0.0, 2.001, 0.0], [0.0, 6.004, 0.0], [4.002, 10.006, 0.0], [4.002, 2.001, 0.0], [4.002, 6.004, 0.0], [2.001, 6.004, 1.415], [2.001, 10.006, 1.415], [2.001, 2.001, 1.415], [6.004, 6.004, 1.415], [6.004, 10.006, 1.415], [6.004, 2.001, 1.415], [2.001, 8.005, 2.83], [2.001, 12.007, 2.83], [2.001, 4.002, 2.83], [6.004, 8.005, 2.83], [6.004, 12.007, 2.83], [6.004, 4.002, 2.83], [4.002, 4.002, 4.245], [4.002, 8.005, 4.245], [4.002, 0.0, 4.245], [8.005, 4.002, 4.245], [8.005, 8.005, 4.245], [8.005, 0.0, 4.245], [3.999, 6.003, 5.668], [3.971, 9.996, 5.664], [4.005, 2.005, 5.669], [0.049, 6.01, 5.652], [0.004, 9.997, 5.641], [8.027, 2.006, 5.647], [6.042, 6.084, 7.01], [6.008, 10.002, 7.043], [6.039, 1.922, 7.05], [1.997, 1.932, 7.087], [1.957, 9.964, 7.124], [2.015, 6.108, 7.137], [5.887, 8.009, 8.432], [6.154, 4.032, 8.414], [5.889, 11.985, 8.48], [1.986, 11.975, 8.496], [2.069, 4.014, 8.539], [2.033, 8.016, 8.649], [7.922, 11.925, 9.695], [7.885, 7.931, 9.707], [4.17, 3.724, 9.63], [0.066, 3.94, 9.955], [7.506, 9.924, 11.227], [4.465, 1.966, 11.182], [0.145, 1.895, 11.319], [7.969, 5.939, 11.358], [4.793, 6.62, 11.69], [2.849, 10.52, 11.656], [5.052, 9.3, 12.091], [2.41, 1.219, 12.078], [1.144, 9.547, 13.337], [6.448, 1.534, 13.291], [6.452, 5.913, 13.652], [6.419, 10.396, 13.499], [1.074, 6.334, 13.525], [3.717, 2.405, 13.556], [3.783, 5.663, 13.738], [2.726, 7.805, 13.822], [1.107, 1.916, 13.817], [5.426, 3.804, 13.896], [2.102, 4.153, 13.898], [2.496, 11.893, 13.818], [7.476, 8.134, 13.924], [4.785, 0.114, 13.927], [0.149, 11.767, 13.93], [5.209, 7.974, 13.829], [7.78, 3.897, 13.801], [3.804, 9.895, 13.933], [7.489, 2.077, 15.519], [2.154, 10.102, 15.577], [6.465, 0.023, 15.605], [4.942, 5.972, 15.69], [5.409, 9.655, 15.599], [1.129, 8.031, 15.61], [2.747, 1.707, 15.519], [0.064, 5.688, 15.52], [7.711, 9.956, 15.619], [3.761, 3.989, 15.679], [5.059, 1.955, 15.622], [2.309, 5.92, 15.702], [3.811, 7.996, 15.811], [1.179, 3.517, 15.909], [6.579, 7.499, 15.904], [6.464, 4.158, 15.886], [1.122, 12.197, 15.908], [3.876, 11.557, 15.933], [0.607, 6.575, 17.609], [3.291, 2.53, 17.637], [5.982, 10.571, 17.615], [2.371, 7.997, 17.626], [5.028, 4.011, 17.682], [7.697, 12.055, 17.675], [3.582, 9.889, 17.687], [6.257, 5.91, 17.769], [0.924, 1.938, 17.777], [2.542, 12.122, 17.854], [5.199, 8.106, 17.813], [7.874, 4.124, 17.86], [1.038, 10.169, 17.648], [3.707, 6.121, 17.678], [6.407, 2.177, 17.642], [7.467, 8.576, 17.684], [2.129, 4.542, 17.704], [4.877, 0.585, 17.675], [3.564, 8.041, 19.593], [6.233, 4.038, 19.636], [0.896, 12.036, 19.644], [1.072, 8.275, 19.582], [3.745, 4.284, 19.635], [6.416, 0.273, 19.621], [2.286, 10.21, 19.608], [4.951, 6.239, 19.644], [7.619, 2.236, 19.637], [5.256, 9.584, 19.579], [7.934, 5.573, 19.616], [2.589, 1.574, 19.649], [2.147, 6.067, 19.615], [4.819, 2.064, 19.608], [7.482, 10.063, 19.603], [4.164, 11.541, 19.578], [6.857, 7.509, 19.61], [1.52, 3.51, 19.641], [0.615, 6.575, 21.583], [3.259, 2.602, 21.589], [5.922, 10.595, 21.565], [2.355, 8.041, 21.546], [5.028, 4.013, 21.598], [7.716, 11.998, 21.633], [3.6, 9.944, 21.482], [6.249, 5.914, 21.561], [0.917, 1.888, 21.563], [2.502, 12.117, 21.418], [5.19, 8.117, 21.35], [7.842, 4.104, 21.397], [1.039, 10.139, 21.544], [3.696, 6.179, 21.598], [6.368, 2.124, 21.574], [7.454, 8.579, 21.521], [2.129, 4.606, 21.529], [4.759, 0.572, 21.531]]}}], "notes_on_the_results": {"notes": ["in cell 3 the two interfaces together are rich in the semiconductor's anions, as the search could choose among a face's endings and add atoms; a real contact with fewer to draw on could have another barrier", "the relaxation of cells 1 and 2 stopped before it had settled, so those values aren't a fully relaxed interface's", "at hole barriers under 0.00 eV the Fermi level is inside r²SCAN's own valence band, whose holes may hold the barrier up", "the search could add or remove atoms at the chemical potentials given, as if from a reservoir, and the interface energy includes what that gained; had the two crystals been their only source, with pure elements left over, the same cells would give 2.04 J/m², or less if those elements reacted in turn"]}, "run_times": ["structure search with the learned potential PET-MAD, 4 runs (228 to 245 atoms): 1,273 to 1,854 s each on 16 vCPUs (AMD EPYC).", "r²SCAN relaxation in our DFT code, 2 runs (242 to 245 atoms): 4,904 to 7,315 s each on 60 vCPUs (AMD EPYC).", "r²SCAN single point in our DFT code, 2 runs (242 to 245 atoms): 2,835 to 3,447 s each on 60 vCPUs (AMD EPYC).", "r²SCAN relaxation in our DFT code (228 atoms): 2,210 s on 60 vCPUs (AMD EPYC).", "r²SCAN single point in our DFT code (228 atoms): 503 s on 60 vCPUs (AMD EPYC)."]}